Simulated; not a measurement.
{"material": "AgZn on AlN(0001)", "family": "contacts to nitride semiconductors", "design": {"semiconductor": "AlN", "face": "(0001)", "contact": "AgZn"}, "name": "AgZn on AlN(0001)", "semiconductor": "AlN", "semiconductor_face": "(0001)", "contact": "AgZn", "contact_structure": "relaxed from COD 9008800", "contact_space_group": "Pm-3m", "spin": "none, so any magnetic order is left out", "terminating_element": null, "segregated_element": null, "method": "Periodic cells of alternating semiconductor and contact, each with two interfaces and its own orientation of the contact, which takes the strain. The learned potential PET-MAD chose each cell's endings and arrangement. Our DFT code then relaxed all but the semiconductor's middle in r²SCAN (PAW, 480 eV). That build's own runs of the bulk crystals set its energies and levels against tables of the crystals' lattices, energies of formation and HSE06 band edges. Those tables and the comparison with measurements were made beforehand, with older builds of our DFT code. The potential searched each cell twice, on slabs with 6 and with 12 Å of the contact, and the first structure was kept unless the second was over 0.02 J/m² lower by that potential. A barrier joins r²SCAN's Fermi level to the bulk's HSE06 band edges through the electrostatic potential in that middle, with spin–orbit coupling in the valence edge. It is the named face's, and the interface energy is the mean of that face's and the opposite one's. The interface energy is against the bulk semiconductor and the strained contact, whose strain energy is the learned potential's, at the chemical potentials given, which are in the middle of any range that is left free, and against the pure element for any added atoms. That with no reservoir has each cell at the potentials that favour it least, of those that the two crystals allow. A relaxation has settled once its forces are under 0.12 eV/Å and the next step promises under 0.03 eV, or once they are under 0.35 eV/Å and two steps have gained under 0.03 eV.", "check_against_measurements": {"summary": "This method failed its comparison with measurements on such contacts. Against published electron barriers of 13 contacts on GaN and AlN, it was 1.16 eV off (root mean square), though studies of n-type and p-type layers differ by more than that among themselves. Within one study, the difference between two contacts was 1.00 eV off, which is worse than the 0.42 eV of predicting none. AlGaN₂, BN, most compounds and interface energies are unchecked. That comparison came before the search was made to favour stoichiometric faces, and a rerun of most of its cases was still worse than predicting none. The calculated gaps of GaN and AlN are 3.15 and 5.61 eV, against a measured 3.43 (Liu et al., MRS Proceedings) and 6.02 (Physical Review B 82, 075208, 2010). So these values are this method's, and aren't known to be a real contact's.", "properties": {}}, "notes": ["on this polar face the barrier is rough, as the potential's slope in the semiconductor's middle is followed in a straight line to the face", "every interface is clean and at 0 K; the search lets the outer 3 to 4 Å of each crystal mix, which for a reactive metal can take up most or all of the contact, as that may be only 11 Å thick", "the search is short and can miss the lowest arrangement, and the barriers have no image lowering or band bending", "the k-mesh is shifted to leave out the zone's centre, so states at a band's very edge aren't sampled; a negative barrier means that the Fermi level lies in the band, and its size is rough", "VASP supplied the band edges' small steps from the k-mesh to the true extrema, and the spin–orbit shift", "in choosing the cells, any more or less N than a stoichiometric face has was priced at whichever end of the semiconductor's range of chemical potentials favours it least", "the search could add or remove outer atoms, so the element that meets the contact needn't be the one that usually ends this face"], "caution": "Some of these results are doubtful; see the notes after them.", "electron_barrier_eV": 2.29, "hole_barrier_eV": 3.32, "hse06_band_gap_eV": 5.61, "interface_energy_J_per_m2": 1.47, "interface_energy_with_no_reservoir_J_per_m2": 1.48, "values_are": "means over the cells", "cells_without_a_result": 0, "barrier_standard_error_eV": 0.19, "barrier_standard_error_is": "from the 0.27 eV by which such a contact's cells usually scatter", "chemical_potentials_against_the_elements_eV": {"Al": -1.63, "N": -1.63, "Ag": -0.03, "Zn": -0.03}, "cells": [{"contact_face": "(111)", "contact_strains_percent": [6.8, 6.8], "area_angstrom2": 58.5, "formula": "Ag20Al63N63Zn23", "electron_barrier_eV": 2.24, "hole_barrier_eV": 3.36, "interface_energy_J_per_m2": 1.31, "rough_electron_barrier_at_the_opposite_face_eV": 3.49, "k_mesh": [4, 4, 1], "largest_force_eV_per_angstrom": 0.027, "relaxation_settled": true, "thickest_mixed_layer_angstrom": 0.0, "contact_atoms": 43, "contact_atoms_over_3.6_angstrom_from_the_semiconductors": 27, "structure_from_the_learned_potential": {"lattice_angstrom": [[-1.553, 8.069, 0.0], [-6.212, -5.38, 0.0], [0.68, -0.864, 34.362]], "species": ["Ag", "Ag", "Ag", "Zn", "Zn", "Ag", "Ag", "Ag", "Zn", "Zn", "Zn", "Zn", "Zn", "N", "N", "N", "N", "N", "N", "N", "Al", "Al", "Al", "Al", "Al", "Al", "Al", "N", "N", "N", "N", "N", "N", "N", "Al", "Al", "Al", "Al", "Al", "Al", "Al", "N", "N", "N", "N", "N", "N", "N", "Al", "Al", "Al", "Al", "Al", "Al", "Al", "N", "N", "N", "N", "N", "N", "N", "Al", "Al", "Al", "Al", "Al", "Al", "Al", "N", "N", "N", "N", "N", "N", "N", "Al", "Al", "Al", "Al", "Al", "Al", "Al", "N", "N", "N", "N", "N", "N", "N", "Al", "Al", "Al", "Al", "Al", "Al", "Al", "N", "N", "N", "N", "N", "N", "N", "Al", "Al", "Al", "Al", "Al", "Al", "Al", "N", "N", "N", "N", "N", "N", "N", "Al", "Al", "Al", "Al", "Al", "Al", "Al", "N", "N", "N", "N", "N", "N", "N", "Al", "Al", "Al", "Al", "Al", "Al", "Al", "Ag", "Ag", "Ag", "Ag", "Zn", "Zn", "Zn", "Ag", "Zn", "Zn", "Zn", "Zn", "Ag", "Ag", "Ag", "Zn", "Zn", "Zn", "Ag", "Ag", "Ag", "Zn", "Zn", "Zn", "Ag", "Ag", "Ag", "Zn", "Zn", "Zn"], "cartesian_positions_angstrom": [[-5.542, -3.227, -14.485], [-4.038, 1.224, -14.279], [-2.145, 5.739, -14.338], [-3.39, -1.439, -14.256], [-5.931, -0.636, -14.564], [-4.389, 4.048, -14.27], [-1.385, 2.664, -12.393], [-7.66, 2.683, -12.314], [-2.889, 0.109, -12.188], [-4.666, -2.772, -12.17], [-4.717, 2.588, -12.15], [-3.283, 5.304, -12.146], [-6.441, 0.103, -12.226], [-1.549, 2.692, -10.201], [-3.097, 0.003, -10.266], [-4.651, -2.693, -10.245], [-4.661, 2.678, -10.222], [-3.123, 5.372, -10.229], [-7.757, 2.682, -10.147], [-6.221, 0.003, -10.29], [-6.223, -3.589, -9.655], [-3.086, 1.798, -9.663], [-4.665, 4.47, -9.64], [-1.547, -0.896, -9.656], [-1.555, 4.469, -9.673], [-4.66, -0.889, -9.702], [-6.218, 1.784, -9.642], [-6.203, -3.582, -7.752], [-4.66, 4.478, -7.758], [-3.103, 1.787, -7.765], [-1.561, -0.9, -7.761], [-1.554, 4.49, -7.771], [-4.661, -0.895, -7.798], [-6.202, 1.78, -7.752], [-6.209, -5.381, -7.179], [-4.659, -2.684, -7.171], [-3.105, 5.38, -7.168], [-1.548, 2.691, -7.18], [-4.654, 2.682, -7.164], [-6.21, -0.008, -7.168], [-3.111, -0.003, -7.175], [-4.658, -2.689, -5.273], [-6.21, -0.005, -5.272], [-3.108, -0.003, -5.278], [-4.657, 2.689, -5.268], [0.001, -0.001, -5.273], [-1.555, 2.689, -5.277], [-3.104, 5.377, -5.272], [-6.213, -3.587, -4.686], [-1.552, 4.48, -4.68], [-4.658, -0.899, -4.678], [-6.212, 1.791, -4.683], [-1.552, -0.897, -4.683], [-3.104, 1.791, -4.681], [-4.658, 4.483, -4.68], [-6.212, -3.586, -2.781], [-1.553, 4.483, -2.781], [-4.659, -0.897, -2.781], [-6.212, 1.793, -2.781], [-1.553, -0.897, -2.781], [-3.106, 1.793, -2.781], [-4.659, 4.483, -2.781], [-4.659, -2.69, -2.193], [-6.212, 0.0, -2.193], [-3.106, 0.0, -2.193], [-4.659, 2.69, -2.193], [0.0, 0.0, -2.193], [-1.553, 2.69, -2.193], [-3.106, 5.38, -2.193], [-4.659, -2.69, -0.294], [-6.212, 0.0, -0.294], [-3.106, 0.0, -0.294], [-4.659, 2.69, -0.294], [0.0, 0.0, -0.294], [-1.553, 2.69, -0.294], [-3.106, 5.38, -0.294], [-6.212, -3.586, 0.294], [-1.553, 4.483, 0.294], [-4.659, -0.897, 0.294], [-6.212, 1.793, 0.294], [-1.553, -0.897, 0.294], [-3.106, 1.793, 0.294], [-4.659, 4.483, 0.294], [-6.212, -3.586, 2.193], [-1.553, 4.483, 2.193], [-4.659, -0.897, 2.193], [-6.212, 1.793, 2.193], [-1.553, -0.897, 2.193], [-3.106, 1.793, 2.193], [-4.659, 4.483, 2.193], [-4.659, -2.69, 2.781], [-6.212, 0.0, 2.781], [-3.106, 0.0, 2.781], [-4.659, 2.69, 2.781], [0.0, 0.0, 2.781], [-1.553, 2.69, 2.781], [-3.106, 5.38, 2.781], [-4.659, -2.688, 4.692], [-6.211, 0.001, 4.692], [-3.108, 0.003, 4.692], [-4.659, 2.69, 4.692], [-0.001, 0.003, 4.694], [-1.558, 2.69, 4.693], [-3.109, 5.379, 4.691], [-6.214, -3.582, 5.259], [-1.553, 4.484, 5.257], [-4.658, -0.895, 5.262], [-6.211, 1.794, 5.259], [-1.556, -0.896, 5.256], [-3.108, 1.793, 5.266], [-4.66, 4.481, 5.26], [-1.557, -0.893, 7.173], [-6.213, 1.792, 7.177], [-6.217, -3.579, 7.178], [-4.66, 4.479, 7.18], [-1.554, 4.488, 7.174], [-4.655, -0.892, 7.183], [-3.108, 1.793, 7.192], [-4.658, -2.688, 7.722], [-0.002, 0.004, 7.72], [-3.108, 5.384, 7.726], [-6.212, -0.001, 7.734], [-4.665, 2.688, 7.741], [-1.558, 2.701, 7.738], [-3.102, -0.0, 7.746], [-6.208, -5.366, 9.643], [-4.66, -2.697, 9.66], [-3.117, 5.39, 9.656], [-6.207, -0.014, 9.665], [-4.676, 2.683, 9.686], [-1.564, 2.713, 9.674], [-3.094, -0.002, 9.694], [-4.66, 4.481, 10.245], [-6.224, -3.573, 10.223], [-6.236, 1.778, 10.258], [-4.653, -0.907, 10.256], [-1.571, 4.509, 10.283], [-3.11, 1.8, 10.26], [-1.522, -0.893, 10.263], [-4.405, -2.528, 12.586], [-1.195, 6.299, 12.648], [-0.273, 0.933, 12.748], [-3.365, 4.517, 12.696], [-0.766, 3.588, 12.837], [-4.889, 0.065, 12.879], [-5.423, 2.778, 12.808], [-2.896, 1.798, 12.89], [-2.294, -0.879, 12.956], [-2.79, -2.38, 15.251], [-5.896, 1.232, 15.158], [-1.231, 2.12, 15.162], [-6.359, 3.884, 15.152], [-1.755, 4.798, 15.116], [-3.365, 0.249, 15.235], [-3.816, 3.018, 15.227], [-5.39, -1.496, 15.128], [-2.246, 7.493, 15.179], [-1.694, 0.684, 17.439], [-2.814, 5.995, 17.547], [-6.321, -0.172, 17.491], [-6.91, 2.46, 17.526], [-2.218, 3.407, 17.485], [-3.746, -1.084, 17.656], [-4.294, 1.717, 17.603], [-5.787, -2.884, 17.448], [-2.302, 7.576, 19.852], [-1.25, 2.212, 19.563], [-4.824, 4.302, 17.63], [-5.798, 1.339, 19.816]]}, "structure_relaxed_in_r2scan": {"lattice_angstrom": [[-1.553, 8.069, 0.0], [-6.212, -5.38, 0.0], [0.728, -0.759, 34.375]], "species": ["Ag", "Ag", "Ag", "Zn", "Zn", "Ag", "Ag", "Ag", "Zn", "Zn", "Zn", "Zn", "Zn", "N", "N", "N", "N", "N", "N", "N", "Al", "Al", "Al", "Al", "Al", "Al", "Al", "N", "N", "N", "N", "N", "N", "N", "Al", "Al", "Al", "Al", "Al", "Al", "Al", "N", "N", "N", "N", "N", "N", "N", "Al", "Al", "Al", "Al", "Al", "Al", "Al", "N", "N", "N", "N", "N", "N", "N", "Al", "Al", "Al", "Al", "Al", "Al", "Al", "N", "N", "N", "N", "N", "N", "N", "Al", "Al", "Al", "Al", "Al", "Al", "Al", "N", "N", "N", "N", "N", "N", "N", "Al", "Al", "Al", "Al", "Al", "Al", "Al", "N", "N", "N", "N", "N", "N", "N", "Al", "Al", "Al", "Al", "Al", "Al", "Al", "N", "N", "N", "N", "N", "N", "N", "Al", "Al", "Al", "Al", "Al", "Al", "Al", "N", "N", "N", "N", "N", "N", "N", "Al", "Al", "Al", "Al", "Al", "Al", "Al", "Ag", "Ag", "Ag", "Ag", "Zn", "Zn", "Zn", "Ag", "Zn", "Zn", "Zn", "Zn", "Ag", "Ag", "Ag", "Zn", "Zn", "Zn", "Ag", "Ag", "Ag", "Zn", "Zn", "Zn", "Ag", "Ag", "Ag", "Zn", "Zn", "Zn"], "cartesian_positions_angstrom": [[-5.566, -3.233, -14.478], [-4.057, 1.182, -14.223], [-2.154, 5.743, -14.263], [-3.415, -1.45, -14.289], [-5.975, -0.652, -14.576], [-4.382, 4.031, -14.278], [-1.435, 2.72, -12.421], [-7.607, 2.721, -12.31], [-2.873, 0.09, -12.171], [-4.673, -2.77, -12.174], [-4.728, 2.594, -12.131], [-3.308, 5.231, -12.112], [-6.451, 0.159, -12.216], [-1.551, 2.697, -10.196], [-3.091, 0.003, -10.25], [-4.653, -2.686, -10.241], [-4.661, 2.683, -10.199], [-3.124, 5.374, -10.202], [-7.76, 2.691, -10.134], [-6.222, 0.01, -10.273], [-6.226, -3.583, -9.664], [-3.085, 1.802, -9.664], [-4.67, 4.475, -9.633], [-1.543, -0.894, -9.651], [-1.553, 4.472, -9.672], [-4.661, -0.884, -9.704], [-6.221, 1.792, -9.639], [-6.205, -3.577, -7.746], [-4.663, 4.48, -7.742], [-3.105, 1.79, -7.754], [-1.561, -0.899, -7.746], [-1.551, 4.492, -7.758], [-4.661, -0.893, -7.785], [-6.204, 1.784, -7.738], [-6.211, -5.377, -7.183], [-4.661, -2.682, -7.17], [-3.105, 5.38, -7.168], [-1.55, 2.693, -7.181], [-4.656, 2.684, -7.164], [-6.21, -0.004, -7.168], [-3.111, -0.0, -7.174], [-4.657, -2.685, -5.266], [-6.21, -0.004, -5.266], [-3.109, -0.0, -5.268], [-4.658, 2.69, -5.263], [0.0, 0.0, -5.271], [-1.554, 2.691, -5.271], [-3.105, 5.379, -5.265], [-6.212, -3.586, -4.689], [-1.553, 4.481, -4.684], [-4.658, -0.896, -4.68], [-6.213, 1.793, -4.687], [-1.552, -0.896, -4.687], [-3.105, 1.794, -4.685], [-4.658, 4.484, -4.684], [-6.212, -3.586, -2.781], [-1.553, 4.483, -2.781], [-4.659, -0.897, -2.781], [-6.212, 1.793, -2.781], [-1.553, -0.897, -2.781], [-3.106, 1.793, -2.781], [-4.659, 4.483, -2.781], [-4.659, -2.69, -2.193], [-6.212, 0.0, -2.193], [-3.106, 0.0, -2.193], [-4.659, 2.69, -2.193], [0.0, 0.0, -2.193], [-1.553, 2.69, -2.193], [-3.106, 5.38, -2.193], [-4.659, -2.69, -0.294], [-6.212, 0.0, -0.294], [-3.106, 0.0, -0.294], [-4.659, 2.69, -0.294], [0.0, 0.0, -0.294], [-1.553, 2.69, -0.294], [-3.106, 5.38, -0.294], [-6.212, -3.586, 0.294], [-1.553, 4.483, 0.294], [-4.659, -0.897, 0.294], [-6.212, 1.793, 0.294], [-1.553, -0.897, 0.294], [-3.106, 1.793, 0.294], [-4.659, 4.483, 0.294], [-6.212, -3.586, 2.193], [-1.553, 4.483, 2.193], [-4.659, -0.897, 2.193], [-6.212, 1.793, 2.193], [-1.553, -0.897, 2.193], [-3.106, 1.793, 2.193], [-4.659, 4.483, 2.193], [-4.659, -2.69, 2.781], [-6.212, 0.0, 2.781], [-3.106, 0.0, 2.781], [-4.659, 2.69, 2.781], [0.0, 0.0, 2.781], [-1.553, 2.69, 2.781], [-3.106, 5.38, 2.781], [-4.659, -2.688, 4.687], [-6.212, 0.002, 4.685], [-3.107, 0.002, 4.685], [-4.66, 2.69, 4.685], [-0.0, 0.002, 4.686], [-1.556, 2.691, 4.686], [-3.107, 5.381, 4.685], [-6.214, -3.583, 5.265], [-1.553, 4.486, 5.266], [-4.659, -0.893, 5.268], [-6.212, 1.794, 5.268], [-1.555, -0.895, 5.265], [-3.109, 1.794, 5.272], [-4.659, 4.482, 5.267], [-1.556, -0.893, 7.169], [-6.214, 1.794, 7.174], [-6.216, -3.58, 7.17], [-4.658, 4.481, 7.173], [-1.554, 4.488, 7.171], [-4.657, -0.891, 7.174], [-3.111, 1.794, 7.181], [-4.658, -2.686, 7.743], [-0.003, 0.005, 7.744], [-3.107, 5.384, 7.75], [-6.212, 0.001, 7.756], [-4.665, 2.69, 7.765], [-1.559, 2.697, 7.754], [-3.104, 0.001, 7.765], [-6.214, -5.366, 9.647], [-4.658, -2.689, 9.648], [-3.108, 5.39, 9.656], [-6.206, -0.004, 9.667], [-4.672, 2.685, 9.682], [-1.566, 2.703, 9.66], [-3.097, -0.006, 9.681], [-4.659, 4.485, 10.28], [-6.22, -3.566, 10.248], [-6.234, 1.788, 10.278], [-4.651, -0.904, 10.278], [-1.561, 4.495, 10.288], [-3.11, 1.791, 10.29], [-1.53, -0.893, 10.285], [-4.336, -2.493, 12.655], [-1.148, 6.355, 12.7], [-0.202, 1.001, 12.75], [-3.304, 4.535, 12.692], [-0.72, 3.639, 12.788], [-4.833, 0.086, 12.888], [-5.354, 2.791, 12.818], [-2.852, 1.81, 12.897], [-2.209, -0.834, 12.93], [-2.818, -2.466, 15.21], [-5.876, 1.153, 15.154], [-1.255, 2.056, 15.174], [-6.39, 3.799, 15.154], [-1.776, 4.735, 15.118], [-3.341, 0.179, 15.245], [-3.851, 2.926, 15.218], [-5.392, -1.544, 15.135], [-2.251, 7.398, 15.19], [-1.683, 0.601, 17.462], [-2.83, 5.914, 17.643], [-6.349, -0.24, 17.509], [-6.888, 2.406, 17.524], [-2.267, 3.316, 17.398], [-3.76, -1.152, 17.622], [-4.289, 1.614, 17.621], [-5.799, -2.948, 17.427], [-2.258, 7.656, 19.896], [-1.233, 2.288, 19.499], [-4.842, 4.207, 17.591], [-5.75, 1.427, 19.813]]}}, {"contact_face": "(111)", "contact_strains_percent": [4.9, 4.9], "area_angstrom2": 75.2, "formula": "Ag27Al81N81Zn30", "electron_barrier_eV": 2.34, "hole_barrier_eV": 3.27, "interface_energy_J_per_m2": 1.64, "rough_electron_barrier_at_the_opposite_face_eV": 3.35, "k_mesh": [4, 4, 1], "largest_force_eV_per_angstrom": 0.091, "relaxation_settled": true, "thickest_mixed_layer_angstrom": 0.0, "contact_atoms": 57, "contact_atoms_over_3.6_angstrom_from_the_semiconductors": 36, "structure_from_the_learned_potential": {"lattice_angstrom": [[9.318, 0.0, 0.0], [-4.659, 8.069, 0.0], [0.465, -3.162, 34.667]], "species": ["Ag", "Ag", "Ag", "Ag", "Ag", "Zn", "Ag", "Ag", "Ag", "Zn", "Zn", "Zn", "Zn", "Zn", "Zn", "Zn", "Zn", "N", "N", "N", "N", "N", "N", "N", "N", "N", "Al", "Al", "Al", "Al", "Al", "Al", "Al", "Al", "Al", "N", "N", "N", "N", "N", "N", "N", "N", "N", "Al", "Al", "Al", "Al", "Al", "Al", "Al", "Al", "Al", "N", "N", "N", "N", "N", "N", "N", "N", "N", "Al", "Al", "Al", "Al", "Al", "Al", "Al", "Al", "Al", "N", "N", "N", "N", "N", "N", "N", "N", "N", "Al", "Al", "Al", "Al", "Al", "Al", "Al", "Al", "Al", "N", "N", "N", "N", "N", "N", "N", "N", "N", "Al", "Al", "Al", "Al", "Al", "Al", "Al", "Al", "Al", "N", "N", "N", "N", "N", "N", "N", "N", "N", "Al", "Al", "Al", "Al", "Al", "Al", "Al", "Al", "Al", "N", "N", "N", "N", "N", "N", "N", "N", "N", "Al", "Al", "Al", "Al", "Al", "Al", "Al", "Al", "Al", "N", "N", "N", "N", "N", "N", "N", "N", "N", "Al", "Al", "Al", "Al", "Al", "Al", "Al", "Al", "Al", "N", "N", "N", "N", "N", "N", "N", "N", "N", "Al", "Al", "Al", "Al", "Al", "Al", "Al", "Al", "Al", "Ag", "Ag", "Ag", "Ag", "Ag", "Zn", "Zn", "Zn", "Zn", "Ag", "Ag", "Zn", "Zn", "Zn", "Zn", "Zn", "Ag", "Ag", "Ag", "Ag", "Zn", "Zn", "Zn", "Zn", "Ag", "Ag", "Ag", "Ag", "Zn", "Zn", "Zn", "Zn", "Ag", "Ag", "Ag", "Ag", "Zn", "Zn", "Zn", "Zn"], "cartesian_positions_angstrom": [[-2.298, 3.346, -14.512], [4.164, 6.029, -14.247], [2.075, 4.143, -14.188], [1.312, 6.669, -14.202], [-1.549, 6.912, -14.349], [0.115, 2.356, -14.145], [5.287, 1.175, -14.219], [2.646, 1.546, -14.032], [6.273, 5.28, -12.487], [1.504, 2.698, -12.073], [-4.58, 7.986, -12.285], [-0.098, 5.42, -12.297], [7.779, 2.688, -12.176], [3.061, 5.356, -12.114], [4.613, 2.771, -12.264], [1.579, 8.115, -12.118], [-1.532, 8.021, -12.103], [1.545, 2.688, -10.175], [0.015, -0.008, -10.3], [-0.004, 5.371, -10.301], [7.762, 2.676, -10.242], [3.092, 5.38, -10.204], [4.648, 2.697, -10.288], [6.211, 5.372, -10.224], [6.216, 0.0, -10.21], [-1.541, 8.069, -10.196], [-1.565, 4.488, -9.686], [1.533, 4.492, -9.644], [-0.01, 1.77, -9.656], [3.117, 1.797, -9.644], [4.674, 4.488, -9.674], [3.124, 7.178, -9.657], [6.197, 1.806, -9.663], [-3.106, 7.146, -9.673], [0.005, 7.151, -9.652], [-0.006, 1.781, -7.769], [1.545, 4.487, -7.761], [-1.544, 4.479, -7.78], [3.112, 1.795, -7.761], [3.114, 7.178, -7.77], [6.205, 1.797, -7.775], [4.655, 4.477, -7.772], [-3.108, 7.176, -7.772], [0.005, 7.162, -7.767], [6.213, 5.376, -7.187], [1.55, 2.687, -7.173], [-1.554, 2.69, -7.174], [3.106, -0.004, -7.174], [3.107, 5.379, -7.174], [4.659, 2.694, -7.16], [-0.005, 5.375, -7.158], [6.214, 0.001, -7.173], [0.005, -0.005, -7.159], [0.001, -0.002, -5.269], [-1.553, 2.688, -5.277], [-3.106, 5.378, -5.283], [3.107, -0.002, -5.277], [1.552, 2.688, -5.276], [-0.001, 5.378, -5.268], [6.213, -0.0, -5.277], [4.66, 2.689, -5.269], [3.106, 5.379, -5.277], [3.105, 7.171, -4.678], [6.212, 1.792, -4.678], [4.66, 4.484, -4.68], [-3.104, 7.169, -4.68], [-0.001, 1.792, -4.678], [-1.556, 4.482, -4.679], [0.0, 7.172, -4.679], [3.105, 1.791, -4.68], [1.554, 4.482, -4.679], [3.106, 7.173, -2.781], [6.212, 1.793, -2.781], [4.659, 4.483, -2.781], [-3.106, 7.173, -2.781], [0.0, 1.793, -2.781], [-1.553, 4.483, -2.781], [0.0, 7.173, -2.781], [3.106, 1.793, -2.781], [1.553, 4.483, -2.781], [0.0, 0.0, -2.193], [-1.553, 2.69, -2.193], [-3.106, 5.38, -2.193], [3.106, 0.0, -2.193], [1.553, 2.69, -2.193], [0.0, 5.38, -2.193], [6.212, 0.0, -2.193], [4.659, 2.69, -2.193], [3.106, 5.38, -2.193], [0.0, 0.0, -0.294], [-1.553, 2.69, -0.294], [-3.106, 5.38, -0.294], [3.106, 0.0, -0.294], [1.553, 2.69, -0.294], [0.0, 5.38, -0.294], [6.212, 0.0, -0.294], [4.659, 2.69, -0.294], [3.106, 5.38, -0.294], [3.106, 7.173, 0.294], [6.212, 1.793, 0.294], [4.659, 4.483, 0.294], [-3.106, 7.173, 0.294], [0.0, 1.793, 0.294], [-1.553, 4.483, 0.294], [0.0, 7.173, 0.294], [3.106, 1.793, 0.294], [1.553, 4.483, 0.294], [3.106, 7.173, 2.193], [6.212, 1.793, 2.193], [4.659, 4.483, 2.193], [-3.106, 7.173, 2.193], [0.0, 1.793, 2.193], [-1.553, 4.483, 2.193], [0.0, 7.173, 2.193], [3.106, 1.793, 2.193], [1.553, 4.483, 2.193], [0.0, 0.0, 2.781], [-1.553, 2.69, 2.781], [-3.106, 5.38, 2.781], [3.106, 0.0, 2.781], [1.553, 2.69, 2.781], [0.0, 5.38, 2.781], [6.212, 0.0, 2.781], [4.659, 2.69, 2.781], [3.106, 5.38, 2.781], [-0.001, -0.0, 4.692], [-1.555, 2.689, 4.692], [-3.107, 5.38, 4.692], [3.106, 0.0, 4.692], [1.554, 2.691, 4.691], [0.0, 5.381, 4.691], [6.212, 0.001, 4.692], [4.659, 2.69, 4.692], [3.106, 5.381, 4.69], [3.104, 7.173, 5.261], [6.21, 1.793, 5.265], [4.657, 4.482, 5.26], [-3.106, 7.174, 5.256], [-0.0, 1.795, 5.257], [-1.553, 4.482, 5.256], [0.001, 7.174, 5.261], [3.106, 1.795, 5.26], [1.554, 4.484, 5.257], [-3.104, 7.175, 7.176], [-1.552, 4.483, 7.174], [1.555, 4.486, 7.174], [0.0, 1.797, 7.174], [0.002, 7.174, 7.182], [4.657, 4.482, 7.179], [3.107, 1.796, 7.181], [3.104, 7.174, 7.182], [6.208, 1.793, 7.19], [-3.106, 5.379, 7.72], [0.001, 5.379, 7.728], [-0.001, 0.004, 7.721], [3.109, 0.003, 7.727], [1.552, 2.694, 7.728], [3.106, 5.381, 7.737], [-1.552, 2.691, 7.733], [4.655, 2.693, 7.746], [6.211, -0.001, 7.747], [-3.105, 5.381, 9.653], [0.002, 5.374, 9.66], [0.004, 0.006, 9.652], [-1.551, 8.071, 9.664], [1.55, 2.7, 9.662], [3.104, 5.379, 9.673], [-1.55, 2.691, 9.665], [4.647, 2.695, 9.691], [1.551, 8.063, 9.692], [-3.11, 7.172, 10.218], [-1.552, 4.484, 10.242], [1.55, 4.486, 10.261], [-0.007, 7.163, 10.258], [4.662, 4.494, 10.275], [3.093, 1.792, 10.248], [0.003, 1.798, 10.252], [3.118, 7.174, 10.269], [6.212, 1.8, 10.266], [3.981, 5.893, 12.659], [-0.676, 5.986, 12.651], [8.637, 0.535, 12.623], [1.749, 1.812, 12.658], [6.327, 4.501, 12.606], [1.658, 7.22, 12.821], [3.984, 0.494, 12.801], [-0.643, 3.176, 12.775], [3.983, 3.239, 12.918], [1.63, 4.546, 13.004], [6.221, 1.808, 12.913], [-2.986, 7.218, 13.003], [-1.445, 4.513, 14.92], [0.851, 0.438, 15.124], [3.17, 4.473, 15.45], [5.506, 0.391, 15.121], [5.491, 3.107, 15.442], [3.162, 7.154, 15.265], [0.809, 3.112, 15.339], [-1.527, 7.181, 15.432], [7.8, 1.847, 15.073], [5.435, 5.804, 15.039], [3.144, 1.82, 15.121], [0.825, 5.832, 15.489], [1.958, 4.988, 17.878], [4.338, 1.048, 17.391], [-2.658, 4.998, 17.216], [-0.506, 0.978, 17.291], [4.297, 3.71, 17.837], [1.885, 7.684, 17.63], [-0.396, 3.654, 17.686], [-2.7, 7.692, 18.089], [-0.419, 6.354, 18.008], [1.962, 2.257, 17.795], [4.306, 6.412, 18.007], [6.621, 2.354, 18.442], [3.572, 5.394, 20.452], [4.957, 0.37, 19.836], [-3.36, 4.892, 19.696], [0.166, 1.638, 19.691]]}, "structure_relaxed_in_r2scan": {"lattice_angstrom": [[9.318, 0.0, 0.0], [-4.659, 8.069, 0.0], [0.498, -3.382, 34.552]], "species": ["Ag", "Ag", "Ag", "Ag", "Ag", "Zn", "Ag", "Ag", "Ag", "Zn", "Zn", "Zn", "Zn", "Zn", "Zn", "Zn", "Zn", "N", "N", "N", "N", "N", "N", "N", "N", "N", "Al", "Al", "Al", "Al", "Al", "Al", "Al", "Al", "Al", "N", "N", "N", "N", "N", "N", "N", "N", "N", "Al", "Al", "Al", "Al", "Al", "Al", "Al", "Al", "Al", "N", "N", "N", "N", "N", "N", "N", "N", "N", "Al", "Al", "Al", "Al", "Al", "Al", "Al", "Al", "Al", "N", "N", "N", "N", "N", "N", "N", "N", "N", "Al", "Al", "Al", "Al", "Al", "Al", "Al", "Al", "Al", "N", "N", "N", "N", "N", "N", "N", "N", "N", "Al", "Al", "Al", "Al", "Al", "Al", "Al", "Al", "Al", "N", "N", "N", "N", "N", "N", "N", "N", "N", "Al", "Al", "Al", "Al", "Al", "Al", "Al", "Al", "Al", "N", "N", "N", "N", "N", "N", "N", "N", "N", "Al", "Al", "Al", "Al", "Al", "Al", "Al", "Al", "Al", "N", "N", "N", "N", "N", "N", "N", "N", "N", "Al", "Al", "Al", "Al", "Al", "Al", "Al", "Al", "Al", "N", "N", "N", "N", "N", "N", "N", "N", "N", "Al", "Al", "Al", "Al", "Al", "Al", "Al", "Al", "Al", "Ag", "Ag", "Ag", "Ag", "Ag", "Zn", "Zn", "Zn", "Zn", "Ag", "Ag", "Zn", "Zn", "Zn", "Zn", "Zn", "Ag", "Ag", "Ag", "Ag", "Zn", "Zn", "Zn", "Zn", "Ag", "Ag", "Ag", "Ag", "Zn", "Zn", "Zn", "Zn", "Ag", "Ag", "Ag", "Ag", "Zn", "Zn", "Zn", "Zn"], "cartesian_positions_angstrom": [[-2.29, 3.55, -14.466], [4.048, 6.164, -14.308], [2.064, 4.23, -14.096], [1.169, 6.803, -14.155], [-1.807, 6.714, -14.076], [0.117, 2.444, -14.091], [5.323, 1.345, -14.178], [2.662, 1.553, -14.044], [5.976, 5.119, -12.413], [1.468, 2.707, -12.066], [-4.637, 8.005, -12.286], [-0.171, 5.412, -12.284], [7.815, 2.603, -12.178], [3.186, 5.358, -12.094], [4.589, 2.766, -12.187], [1.667, 8.189, -12.1], [-1.244, 8.16, -12.115], [1.551, 2.684, -10.161], [0.022, -0.008, -10.293], [-0.008, 5.365, -10.293], [7.76, 2.672, -10.227], [3.097, 5.38, -10.174], [4.645, 2.696, -10.22], [6.204, 5.367, -10.174], [6.228, 0.001, -10.184], [-1.521, 8.073, -10.199], [-1.566, 4.481, -9.692], [1.535, 4.49, -9.655], [-0.007, 1.769, -9.661], [3.114, 1.79, -9.633], [4.67, 4.487, -9.642], [3.134, 7.176, -9.657], [6.201, 1.804, -9.648], [-3.09, 7.152, -9.704], [0.013, 7.147, -9.66], [-0.004, 1.781, -7.755], [1.545, 4.485, -7.75], [-1.542, 4.475, -7.764], [3.11, 1.791, -7.735], [3.12, 7.176, -7.752], [6.207, 1.795, -7.747], [4.653, 4.476, -7.733], [-3.102, 7.178, -7.77], [0.009, 7.159, -7.755], [6.217, 5.379, -7.196], [1.549, 2.687, -7.176], [-1.552, 2.689, -7.174], [3.108, -0.008, -7.178], [3.104, 5.379, -7.172], [4.658, 2.69, -7.156], [-0.004, 5.372, -7.163], [6.218, -0.003, -7.176], [0.012, -0.006, -7.165], [0.003, -0.002, -5.262], [-1.552, 2.688, -5.267], [-3.103, 5.379, -5.277], [3.109, -0.004, -5.269], [1.551, 2.689, -5.268], [-0.001, 5.378, -5.261], [6.213, -0.002, -5.269], [4.66, 2.688, -5.256], [3.104, 5.38, -5.265], [3.107, 7.172, -4.685], [6.213, 1.791, -4.684], [4.661, 4.485, -4.689], [-3.102, 7.169, -4.687], [0.0, 1.792, -4.685], [-1.555, 4.482, -4.686], [0.001, 7.172, -4.685], [3.105, 1.79, -4.687], [1.553, 4.481, -4.685], [3.106, 7.173, -2.781], [6.212, 1.793, -2.781], [4.659, 4.483, -2.781], [-3.106, 7.173, -2.781], [0.0, 1.793, -2.781], [-1.553, 4.483, -2.781], [0.0, 7.173, -2.781], [3.106, 1.793, -2.781], [1.553, 4.483, -2.781], [0.0, 0.0, -2.193], [-1.553, 2.69, -2.193], [-3.106, 5.38, -2.193], [3.106, 0.0, -2.193], [1.553, 2.69, -2.193], [0.0, 5.38, -2.193], [6.212, 0.0, -2.193], [4.659, 2.69, -2.193], [3.106, 5.38, -2.193], [0.0, 0.0, -0.294], [-1.553, 2.69, -0.294], [-3.106, 5.38, -0.294], [3.106, 0.0, -0.294], [1.553, 2.69, -0.294], [0.0, 5.38, -0.294], [6.212, 0.0, -0.294], [4.659, 2.69, -0.294], [3.106, 5.38, -0.294], [3.106, 7.173, 0.294], [6.212, 1.793, 0.294], [4.659, 4.483, 0.294], [-3.106, 7.173, 0.294], [0.0, 1.793, 0.294], [-1.553, 4.483, 0.294], [0.0, 7.173, 0.294], [3.106, 1.793, 0.294], [1.553, 4.483, 0.294], [3.106, 7.173, 2.193], [6.212, 1.793, 2.193], [4.659, 4.483, 2.193], [-3.106, 7.173, 2.193], [0.0, 1.793, 2.193], [-1.553, 4.483, 2.193], [0.0, 7.173, 2.193], [3.106, 1.793, 2.193], [1.553, 4.483, 2.193], [0.0, 0.0, 2.781], [-1.553, 2.69, 2.781], [-3.106, 5.38, 2.781], [3.106, 0.0, 2.781], [1.553, 2.69, 2.781], [0.0, 5.38, 2.781], [6.212, 0.0, 2.781], [4.659, 2.69, 2.781], [3.106, 5.38, 2.781], [-0.003, 0.0, 4.684], [-1.557, 2.69, 4.684], [-3.109, 5.38, 4.684], [3.104, 0.001, 4.684], [1.551, 2.69, 4.684], [-0.003, 5.38, 4.684], [6.21, 0.001, 4.685], [4.657, 2.691, 4.685], [3.104, 5.381, 4.683], [3.102, 7.173, 5.272], [6.208, 1.793, 5.274], [4.655, 4.484, 5.271], [-3.108, 7.174, 5.268], [-0.004, 1.794, 5.267], [-1.556, 4.484, 5.268], [-0.002, 7.174, 5.27], [3.104, 1.794, 5.269], [1.552, 4.485, 5.266], [-3.109, 7.176, 7.171], [-1.559, 4.484, 7.171], [1.551, 4.486, 7.166], [-0.006, 1.795, 7.168], [-0.004, 7.174, 7.174], [4.653, 4.485, 7.174], [3.102, 1.794, 7.171], [3.1, 7.173, 7.176], [6.204, 1.793, 7.18], [-3.112, 5.383, 7.756], [-0.003, 5.378, 7.752], [-0.005, 0.002, 7.755], [3.103, 0.002, 7.757], [1.547, 2.693, 7.747], [3.1, 5.38, 7.767], [-1.558, 2.691, 7.757], [4.651, 2.694, 7.766], [6.207, -0.002, 7.77], [-3.112, 5.39, 9.66], [-0.002, 5.371, 9.654], [0.001, 0.004, 9.658], [-1.556, 8.071, 9.665], [1.545, 2.697, 9.647], [3.094, 5.376, 9.675], [-1.559, 2.691, 9.661], [4.642, 2.697, 9.674], [1.544, 8.065, 9.679], [-3.111, 7.178, 10.286], [-1.56, 4.486, 10.269], [1.543, 4.478, 10.297], [-0.009, 7.161, 10.277], [4.658, 4.492, 10.299], [3.09, 1.795, 10.265], [-0.001, 1.8, 10.269], [3.109, 7.172, 10.299], [6.202, 1.799, 10.295], [3.966, 5.849, 12.721], [-0.703, 5.944, 12.655], [8.594, 0.487, 12.622], [1.711, 1.771, 12.668], [6.302, 4.442, 12.634], [1.633, 7.169, 12.815], [3.954, 0.453, 12.789], [-0.67, 3.145, 12.748], [3.948, 3.174, 12.861], [1.6, 4.49, 12.997], [6.18, 1.761, 12.891], [-3.01, 7.172, 12.962], [-1.438, 4.529, 14.908], [0.872, 0.47, 15.025], [3.174, 4.491, 15.312], [5.523, 0.426, 15.126], [5.507, 3.137, 15.426], [3.2, 7.153, 15.287], [0.79, 3.154, 15.415], [-1.507, 7.228, 15.417], [7.792, 1.879, 14.986], [5.477, 5.839, 15.089], [3.148, 1.862, 15.132], [0.828, 5.858, 15.339], [2.007, 5.047, 17.754], [4.372, 1.089, 17.414], [-2.561, 5.034, 17.219], [-0.442, 1.074, 17.165], [4.333, 3.798, 17.76], [1.95, 7.741, 17.59], [-0.293, 3.72, 17.985], [-2.653, 7.709, 18.026], [-0.334, 6.43, 17.935], [2.043, 2.304, 17.808], [4.349, 6.495, 18.012], [6.656, 2.366, 18.255], [3.586, 5.281, 20.351], [5.007, 0.328, 19.895], [-3.355, 4.763, 19.662], [0.252, 1.473, 19.573]]}}], "notes_on_the_results": {"notes": ["in cells 1 and 2 the thin contact has sheared, changed its structure or lost its order, as most atoms in its middle have left its crystal's sites, and the interface energy includes what that gained"]}, "run_times": ["structure search with the learned potential PET-MAD, 2 runs (168 to 219 atoms): 755 to 1,058 s each on 16 vCPUs (AMD EPYC).", "r²SCAN relaxation in our DFT code (219 atoms): 566 s on 16 vCPUs (Intel Xeon).", "r²SCAN single point in our DFT code (219 atoms): 1,121 s on 16 vCPUs (AMD EPYC).", "structure search with the learned potential PET-MAD, 2 runs (169 to 217 atoms): 914 to 959 s each on 16 vCPUs (Intel Xeon).", "r²SCAN relaxation of a contact's cell in our DFT code (169 atoms): 90 s on 16 vCPUs (AMD EPYC).", "r²SCAN single point of a contact's cell in our DFT code (169 atoms): 86 s on 16 vCPUs (AMD EPYC).", "r²SCAN single point of the bulk semiconductor in our DFT code (4 atoms): 5 s on 16 vCPUs (Intel Xeon).", "r²SCAN single points of the bulk references in our DFT code, 3 runs (1 to 4 atoms): 5 to 14 s each on 8 vCPUs (AMD EPYC, Intel Xeon).", "r²SCAN single points of the bulk references in our DFT code, 3 runs (1 to 2 atoms): 4 to 7 s each on 16 vCPUs (AMD EPYC, Intel Xeon)."]}